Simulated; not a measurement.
{"formula": "CeHf2N4", "space_group": "Cmcm", "property": "relaxed structure and formation energy", "method": {"name": "r²SCAN", "program": "dft", "known_error": "On compounds other than oxides and halides in our tests, it missed measured formation enthalpies by 0.06 eV per atom and volumes by 1.6% on average. Its competing phases and elements may have used any of our builds. Put on one zero, their energies agreed within 0.13 meV per atom in nine of ten, but about one magnetic run in fifty ended in another state."}, "notes": ["A learned potential took the relaxation's first steps, and DFT finished it. No distortion of lower symmetry was looked for, except any that an order of spins or orbitals brings, so the crystal may be unstable against one.", "The values with spin–orbit coupling rest on a further run, with no atom moved. All the others leave it out.", "The hull is built from a list of measured and predicted phases of these elements, in the same method. Most of those were relaxed by a learned potential and then loosely by DFT, which in a few left the potential's cell as it was.", "In our tests the cohesive energies of 22 transition metals missed by 0.4 eV per atom on average, and a compound carries its elements' errors in proportion.", "A label such as N1 counts that element's sites, in the structure's order.", "The formation energy is relative to fcc Ce, hcp Hf and N₂ molecules.", "Our list of phases has no other structure of this formula, so none was compared.", "r²SCAN leaves the 4f electron of trivalent Ce at the Fermi level, which can make an insulator a metal. A partly filled 4f shell has several states in r²SCAN, and a calculation can end in one that is up to 0.1 eV per atom above the lowest."], "caution": "Some of these results are doubtful; see the notes after them.", "values": {"formation_energy_eV_per_atom": -1.824, "energy_above_hull_meV_per_atom": 4, "cohesive_energy_eV_per_atom": 6.95, "band_gap_eV": 0.0, "states_at_fermi_level_per_eV_per_atom": 0.013, "unenhanced_sommerfeld_coefficient_mJ_per_K2_per_mol_of_atoms": 0.03, "density_g_per_cm3": 10.19, "volume_Å3_per_atom": 12.88, "magnetic_order": "none", "formation_energy_with_spin_orbit_eV_per_atom": -1.824, "band_gap_with_spin_orbit_eV": 0.0, "states_at_fermi_level_with_spin_orbit_per_eV_per_atom": 0.013, "dimensions_of_bonding": 3, "is_polar": false, "nearest_neighbours_Å": {"Hf–N": 2.17, "Ce–N": 2.27}, "neighbours": {"Ce": "8 N (2 at 2.27, 4 at 2.53 and 2 at 2.89 Å), 2 Ce at 3.21 Å and 10 Hf (2 at 3.34, 4 at 3.60 and 4 at 3.74 Å)", "Hf": "6 N (1 at 2.17, 3 at 2.19 and 2 at 2.25 Å), 5 Hf (1 at 3.16, 2 at 3.21 and 2 at 3.27 Å) and 5 Ce (1 at 3.34, 2 at 3.60 and 2 at 3.74 Å) [HfN₆ octahedron, angles 84 to 95°]", "N1": "4 Hf at 2.25 Å and 2 Ce at 2.89 Å", "N2": "2 Hf at 2.17 Å and 2 Ce at 2.27 Å", "N3": "3 Hf at 2.19 Å and 2 Ce at 2.53 Å"}, "lowest_mixture_of_other_formulas": [{"formula": "CeHf3N5", "space_group": "Cmcm", "share_of_atoms": 0.857, "formation_energy_eV_per_atom": -1.927, "structure_is_from": "our own calculations"}, {"formula": "Ce3N4", "space_group": "R-3m", "share_of_atoms": 0.111, "formation_energy_eV_per_atom": -1.582, "structure_is_by_analogy": true}, {"formula": "N2", "space_group": "Pa-3", "share_of_atoms": 0.032, "formation_energy_eV_per_atom": -0.016, "structure_is_from": "the Materials Project"}], "energy_above_that_mixture_meV_per_atom": 4}, "structure": {"cell": {"a": 3.213, "b": 10.578, "c": 10.611}, "sites": [["Ce", "4c", 0, 0.1093, 0.25], ["Hf", "8f", 0, 0.3665, 0.0672], ["N", "4a", 0, 0, 0], ["N", "4c", 0, 0.458, 0.25], ["N", "8f", 0, 0.2664, 0.6136]], "relaxed_in": "r²SCAN", "before_relaxation": {"source": "a calculated one from the Alexandria database", "space_group": "Cmcm", "cell": {"a": 3.223, "b": 10.614, "c": 10.624}, "sites": [["Ce", "4c", 0, 0.1094, 0.25], ["Hf", "8f", 0, 0.3666, 0.067], ["N", "4a", 0, 0, 0], ["N", "4c", 0, 0.4574, 0.25], ["N", "8f", 0, 0.2663, 0.6141]]}}, "notes_on_the_results": {"notes": ["The states at the Fermi level are averaged over about 0.1 eV. The mesh of k-points doesn't resolve so few, so they and the Sommerfeld coefficient are only rough.", "Through its 8 N, Ce shares faces with 2 Ce, edges with 10 Hf, and corners with 2 Ce and 4 Hf. Through its 6 N, Hf shares edges with 5 Ce and 5 Hf, and corners with 2 Ce and 3 Hf (Hf–N–Hf 127 to 180°).", "The relaxed crystal is itself among the listed phases, one from Alexandria.", "No lower state came from starting with parallel spins.", "Any gap is under 0.05 eV, as the valence and conduction bands touch or nearly do. They are at most 0.03 eV apart.", "With spin–orbit coupling any gap is at most 0.02 eV.", "Its bands, in r²SCAN, touch or overlap only slightly, and that functional can close a real gap."]}, "run_times": {"relaxation_and_ground_state": ["The learned potential PET-MAD, first guess at the structure, which DFT may not use (14 atoms): 18 s on 4 vCPUs (AMD EPYC).", "r²SCAN single point, 4 runs (14 atoms): from 9 s (192 k-points, light settings) to 48 s (192 k-points, spin-polarised, light settings) on 4 vCPUs, summing to 2.0 min.", "r²SCAN single point (14 atoms, 576 k-points): 15 s on 16 vCPUs (Intel Xeon).", "r²SCAN relaxation (14 atoms, 240 k-points, 6 steps): 36 s on 16 vCPUs (Intel Xeon).", "r²SCAN single point with band energies, 2 runs (14 atoms, 240 k-points): 16 s (bands at 240 k-points) and 39 s (bands at 665 k-points) on 16 vCPUs (Intel Xeon).", "r²SCAN single point with band energies (14 atoms, 240 k-points, bands at 8 k-points): 38 s on 4 vCPUs (Intel Xeon).", "r²SCAN single point with density of states (14 atoms, 96 k-points, 768-point k-mesh for the density of states): 27 s on 16 vCPUs (Intel Xeon).", "r²SCAN+SOC single point with density of states (14 atoms, 96 k-points, 768-point k-mesh for the density of states): 2.0 min on 16 vCPUs (AMD EPYC).", "r²SCAN+SOC single point with band energies (14 atoms, 96 k-points, bands at 12 k-points): 23 s on 16 vCPUs (Intel Xeon).", "Together these used 85 vCPU-minutes."]}}